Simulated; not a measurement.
{"formula": "Y2Sc3Pd4Si6", "space_group": "Immm", "property": "Bader charges", "method": {"name": "r²SCAN, with Bader's analysis of the density", "program": "our DFT code", "known_error": "In our tests on over 100 crystals, our DFT code's and VASP's mean charges of an element differed by 0.01 e in the median, and by about 0.3 e at most, in perchlorates, where our DFT code's match a calculation with all the electrons."}, "notes": ["Sites are numbered by element in the order of the structure's list, and are given only where an element's atoms differ by 0.05 e or more.", "A Bader charge is not an oxidation state: in a salt it's usually smaller, and in an alloy it also counts how the atoms share the space.", "Our own script averages the atoms' charges, and gives any maximum of the density on a bond between two like atoms of a non-metal or metalloid to those atoms.", "Electrons between the atoms, as in an electride, count as an atom's unless the density has a maximum there."], "values": {"mean_charges_e": {"Y": 1.67, "Sc": 1.59, "Pd": -1.01, "Si": -0.68}, "charges_of_unlike_sites_e": {"Sc1": 1.62, "Sc2": 1.57, "Si1": -0.91, "Si2": -0.56}, "mean_basin_volumes_Å3": {"Y": 14.0, "Sc": 11.7, "Pd": 21.1, "Si": 19.4}}, "structure": {"cell": {"a": 4.073, "b": 9.491, "c": 13.659}, "sites": [["Y", "4i", 0, 0, 0.2729], ["Sc", "2a", 0, 0, 0], ["Sc", "4h", 0, 0.1708, 0.5], ["Pd", "8l", 0, 0.2659, 0.1635], ["Si", "4j", 0.5, 0, 0.4153], ["Si", "8l", 0, 0.3743, 0.3576]], "relaxed_in": "r²SCAN", "starting_structure": "a calculated one, made by putting other elements into a structure from the Materials Project or the Crystallography Open Database and relaxing it with the learned potential PET-OMat"}, "ground_state": {"method": "r²SCAN", "program": "our DFT code", "energy_above_hull_meV_per_atom": 40, "magnetic_order": "none"}, "run_times": {"this_property": ["Our DFT code, r²SCAN single point with Bader charges (15 atoms, 400 k-points): 19 s on 16 vCPUs (AMD EPYC)."]}}